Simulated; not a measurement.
{"formula": "Tm2CdS4", "space_group": "Fd-3m", "property": "relaxed structure and ground state", "method": {"name": "PBE", "program": "our DFT code", "in_general": "The crystal is relaxed with density functional theory in our DFT code, a plane-wave PAW code, using PBE, a GGA functional, with spin. DFT starts from a learned potential's guess (PET-MAD or PET-OMat) where that lies near the starting structure, and from the starting structure too where the guess goes far. A few collinear magnetic orders are tried wherever a moment survives, and the relaxation keeps the starting symmetry unless such an order lowers it. All this is at 0 K, for perfectly ordered crystals, without zero-point energy, spin–orbit coupling, a Hubbard U or long-range dispersion forces.", "caveats": ["Tm's empty 4f level may really lie below the conduction band, and narrow the gap.", "Holding 4f in the core can leave false steps in formation energy against La and Lu, which keep it in the valence. We haven't measured them in PBE. A frozen 4f shell overstates the lanthanides' contraction. In our r²SCAN tests against measured cells, insulators' volumes were typically 2% too large with Pr or Nd and 1 to 2% too small with Dy to Tm, against 0.5% too large with Y, La or Lu.", "Our PAW files hold the 4f electrons of Tm in the core, as those of a trivalent ion, so its 4f moments and levels are left out unless a method treats that shell by name."]}, "notes": ["Tm is calculated as trivalent, with its 4f electrons held in the core, so their moment and levels are left out. Its PAW file is pslibrary's, regenerated by Quantum ESPRESSO 7.5's atomic code with an added f projector that was set by agreement with VASP.", "Holding 4f in the core can leave false steps in formation energy against La and Lu, which keep it in the valence. We haven't measured them in PBE. A frozen 4f shell overstates the lanthanides' contraction. In our r²SCAN tests against measured cells, insulators' volumes were typically 2% too large with Pr or Nd and 1 to 2% too small with Dy to Tm, against 0.5% too large with Y, La or Lu. Tm's empty 4f level may really lie below the conduction band, and narrow the gap."], "structure": {"origin_choice": 2, "cell": {"a": 11.178}, "sites": [["Tm", "16c", 0, 0, 0], ["Cd", "8b", 0.375, 0.375, 0.375], ["S", "32e", 0.2419, 0.2419, 0.2419]], "relaxed_in": "PBE", "starting_structure": "a calculated one from the Materials Project", "before_relaxation": {"space_group": "Fd-3m", "origin_choice": 2, "cell": {"a": 11.115}, "sites": [["Tm", "16c", 0, 0, 0], ["Cd", "8b", 0.375, 0.375, 0.375], ["S", "32e", 0.242, 0.242, 0.242]]}}, "values": {"volume_Å3_per_atom": 24.94, "density_g_per_cm3": 5.5, "formation_energy_eV_per_atom": -1.696, "band_gap_eV": 1.17, "least_direct_gap_eV": 1.17, "magnetic_order_without_4f_moments": "none"}, "notes_on_the_results": {"notes": ["Relaxed Tm₂CdS₄: space group Fd-3m, 14 atoms in the primitive cell, 24.94 Å³ per atom, 5.50 g/cm³", "Neighbours: Tm has 6 S at 2.71 Å [TmS₆ octahedron, angles 86 to 94°]. Cd has 4 S at 2.58 Å [CdS₄ tetrahedron]. S has 1 Cd at 2.58 Å and 3 Tm at 2.71 Å. The shortest Tm–Tm distance is 3.95 Å.", "Formation energy: −1.696 eV per atom, from hcp Tm (space group P6_3/mmc), hcp Cd (space group P6_3/mmc) and orthorhombic S₈ (space group Fddd).", "Magnetism: no moments survive from a start with parallel spins. Tm's 4f moment is left out, since its 4f electrons are held in the core.", "Band gap (PBE): 1.17 eV, direct, at Γ."]}, "run_times": {"this_calculation": ["The learned potential PET-OMat, first guess at the structure, which DFT may not use (14 atoms): 7 s on 4 vCPUs (AMD EPYC).", "Our DFT code, PBE single point, 2 runs (14 atoms): 5 s (5×5×5 k-mesh) and 9 s (3×3×3 k-mesh, spin-polarised) on 4 vCPUs (AMD EPYC).", "Our DFT code, PBE relaxation (14 atoms, 3×3×3 k-mesh, 7 steps): 15 s on 4 vCPUs (AMD EPYC).", "Our DFT code, PBE single point with band energies, 2 runs (14 atoms, 3×3×3 k-mesh): 3 s (bands at 2 k-points) and 7 s (bands at 20 k-points) on 4 vCPUs (AMD EPYC).", "Together these used 3.1 vCPU-minutes."]}}